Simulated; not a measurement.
{"formula": "Pt6AgIn8", "space_group": "R-3", "property": "orbital make-up of the electronic states", "method": {"name": "r²SCAN, with Löwdin's projections of the states", "program": "our DFT code", "known_error": "In our tests on 61 crystals, our DFT code and VASP agreed within 0.05 eV on a centre and 1 point on a share nine times in ten, but another choice of orbitals often changes a share by 10 to 60% of itself, and typically moves a centre by 0.1 eV, or by 0.3 for an early metal's d and 0.7 for a metal's p."}, "notes": ["Our DFT code projects the states on free atoms' orbitals, made orthogonal by Löwdin's method, and our own script averages over energy, so counts and shares are approximate.", "A shell's centre is the mean energy of the middle 80% of its filled states, over all its element's atoms, and its marks are the means around their 10% and 90% points. Its count includes its share of the bonds, so a formally empty shell has one too.", "Energies are from the Fermi level, and states are counted down to −12 eV, or −17 for In 5s and In 5p. A shell may have gaps between its marks, so its centre is a mean and needn't be a level. Weight in a distant band can pull a mark far out, and the centre too.", "Densities of states are of both spins, and are converged to about 5%, except beside narrow peaks and in dips. Those at the Fermi level are averaged over about 0.1 eV, so beside a steep edge they take in its tail.", "The rest of the states lies in shells that aren't named, such as most elements' outer s, or in no orbital, as between the atoms. Most metals' empty p shells aren't projected on, so their neighbours' counts and shares take in part of that weight.", "These states are calculated without spin–orbit coupling, which would split In 5p and Pt 5d."], "values": {"filled_shells": {"Pt 5d": {"electrons_per_atom": 9.1, "centre_eV": -3.33, "lower_mark_eV": -5.2, "upper_mark_eV": -1.9}, "Ag 4d": {"electrons_per_atom": 9.8, "centre_eV": -4.51, "lower_mark_eV": -5.6, "upper_mark_eV": -2.7}, "In 5s": {"electrons_per_atom": 1.1, "centre_eV": -6.22, "lower_mark_eV": -9.0, "upper_mark_eV": -1.8}, "In 5p": {"electrons_per_atom": 2.0, "centre_eV": -3.81, "lower_mark_eV": -7.7, "upper_mark_eV": -0.6}}, "states_at_the_fermi_level_per_eV_per_atom": 0.3, "mean_states_per_eV_per_atom_in_ranges_from_the_fermi_level": {"−1.5 to 0 eV": 0.4, "−0.3 to 0 eV": 0.3, "0 to 0.3 eV": 0.25, "0 to 1.5 eV": 0.23}, "shares_at_the_fermi_level_percent": {"In 5p": 49, "Pt 5d": 26, "In 5s": 11, "Ag 4d": 2, "the rest": 12}, "states_at_the_fermi_level_per_eV_per_atom_of_its_element": {"Pt 5d": 0.2, "Ag 4d": 0.075, "In 5s": 0.062, "In 5p": 0.27}}, "structure": {"cell": {"a": 7.898, "c": 16.644}, "sites": [["Pt", "18f", 0.0017, 0.3441, 0.9439], ["Ag", "3a", 0, 0, 0], ["In", "6c", 0, 0, 0.3329], ["In", "18f", 0.0046, 0.3187, 0.1143]], "relaxed_in": "r²SCAN", "starting_structure": "a calculated one from the Alexandria database"}, "ground_state": {"method": "r²SCAN", "program": "our DFT code", "energy_above_hull_meV_per_atom": 26, "magnetic_order": "none"}, "notes_on_the_results": {"notes": ["Within 1.5 eV of the Fermi level the density of states, per eV and atom and averaged over about 0.1 eV, is highest (0.45) at −0.70 eV. Within 1.5 eV of the Fermi level it is lowest (0.20) at +1.15 eV."]}, "run_times": {"this_property": ["Our DFT code, r²SCAN single point with density of states (15 atoms, 6×6×6 k-mesh, 11×11×11 k-mesh for the density of states): 75 s on 16 vCPUs (Intel Xeon)."]}}